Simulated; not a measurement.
{"material": "amorphous SiO₂/largely crystalline HfO₂ with an oxide layer of 50% Nb and 50% Ti", "family": "dipole layers between amorphous silica and largely crystalline hafnia", "design": {"dopant": "Nb", "codopant": "Ti", "share": 50}, "added_cations_1e14_per_cm2": {"Nb": 3.63, "Ti": 3.63}, "method": "Learned potentials made this structure. NEP89 quenched the two films, and PET-MAD relaxed them, and then, with every mass set to 25 u, melted the middle of the stack at 5000 K, held it at 3200 K for 4.5 ps, cooled it to 1400 K in 9 ps and then to 100 K, and relaxed it. r²SCAN at 500 eV (PAW, Γ point, dipole correction) then relaxed it for up to 12 steps, towards 0.12 eV/Å. Atoms tagged 0 stayed where the potentials put them, and those tagged 2 moved as one body. The undoped stacks' and crystalline oxides' values were calculated beforehand in the DFT code, with the same PAW files. A threshold shift is the vacuum step of a blank, which is the same stack with a layer of HfO₂, less this stack's.", "check_against_measurements": "This method missed its check: for six elements, differences between mean shifts were 0.32 V off, where 0.25 was allowed and predicting no change gives 0.44. That supports a large change's direction, and not its size. The other quantities are unchecked. No measured shift was compared for Nb. Measured with Ti alone, in other stacks: about +0.25 V for 1 nm of its oxide (Maeng et al., Applied Physics Letters 96, 082905, 2010).", "limits": "There is no silicon channel, gate metal or fixed charge, and the layer was put at the interface by hand. The potentials have no explicit long-range electrostatics. PET-MAD's energies favour large dipoles more than r²SCAN's do, so it probably exaggerates differences between layers. The slab's free faces can set its gap. The melt's height is fixed by an assumed volume for each oxide, which the added thickness mostly repeats.", "note": "This is one small glass. Its step scatters from glass to glass by 0.6 to 1.2 V, depending on the layer, so only the mean of many is a prediction. A state's shares are as the DFT code divides it among the atoms, and another division would give other shares.", "zero_of_the_shifts": "The blank only adds HfO₂ to HfO₂, which should shift nothing, yet its vacuum step lies 0.26 ± 0.05 V from that of the stack with no layer, for an unknown cause. So the zero of these shifts is unsure by about that much, and those from the blank were mostly more negative than the measured ones. This layer's mean shift is negative from the blank and positive from the stack with no layer, so the calculation doesn't show which way it moves a threshold.", "threshold_shift_of_all_cells_V": {"mean": -0.101, "standard_error": 0.06, "cells": 127, "mean_from_the_stack_with_no_layer": 0.162}, "r2SCAN": {"vacuum_step_hafnia_less_silica_eV": -2.124, "slab_gap_eV": 3.748, "highest_filled_state_shares": {"Si": 0.0, "O": 0.95, "Hf": 0.03, "Ti": 0.0, "Nb": 0.01}, "lowest_empty_state_shares": {"Si": 0.01, "O": 0.25, "Hf": 0.03, "Ti": 0.44, "Nb": 0.27}, "threshold_shift_V": -0.181, "largest_force_left_eV_per_angstrom": 0.11, "dopants": {"Nb": {"effective_coordination_number": 4.66, "oxygen_bond_angstrom": 1.925, "share_of_its_oxygens_on_Si": 0.11, "share_of_its_oxygens_on_Hf": 0.58}, "Ti": {"effective_coordination_number": 4.42, "oxygen_bond_angstrom": 1.858, "share_of_its_oxygens_on_Si": 0.39, "share_of_its_oxygens_on_Hf": 0.33}}, "Si_O_Si_bridges": 43, "oxygens_on_one_Si": 10, "O_O_bonds": 0}, "structure_from_the_learned_potentials": {"cell_angstrom": [10.5, 10.5, 29.0], "elements": "Si O Si Si Si O O Si O O Si O O O O O Si O Si O O O O Si O Si Si O O O O Si O O O Si Si Si O O O Si Si Si Si O Si O O O O O O Si O O Si O O O O O O O O O Si O O Si O O Hf Hf O O O O Hf O Hf O O O O O O O Hf O O O O Hf Hf O O O Hf Hf O O Hf Hf O O O Hf O O O O O O O Hf Hf O Hf O O O O O O O O Hf O Hf O Hf Hf O O Hf O Hf O Hf O Hf Hf O O O O Ti O O O Ti O O O O O O O O O O Ti Nb Ti Nb O Nb Nb O", "tags": "00010100000110000111010101100011010000111011011010101100001101001110101121222121112211121121222212212221221122112221221111221112121121122122111111111111111111111111111111", "positions_angstrom": [[4.517, 4.554, 6.02], [3.075, 4.313, 6.713], [4.161, 9.939, 6.037], [7.595, 8.034, 14.359], [8.043, 7.101, 6.102], [4.273, 0.687, 10.066], [4.951, 3.144, 5.363], [3.866, 0.668, 8.518], [1.1, 3.578, 8.38], [8.564, 9.489, 8.468], [5.426, 1.963, 6.38], [0.137, 8.309, 13.306], [10.043, 2.779, 12.812], [9.339, 2.092, 8.108], [1.422, 2.11, 6.272], [8.844, 5.83, 5.506], [1.598, 0.598, 6.853], [8.05, 1.101, 13.136], [4.575, 1.098, 11.593], [7.904, 10.486, 10.844], [9.036, 8.365, 6.164], [2.793, 6.568, 12.014], [6.899, 2.22, 6.946], [7.367, 5.566, 12.813], [2.257, 0.732, 8.332], [5.881, 7.259, 10.627], [8.387, 9.171, 10.033], [7.51, 6.721, 7.6], [4.508, 1.939, 7.734], [8.569, 0.456, 6.211], [9.778, 8.689, 10.744], [0.329, 9.148, 11.92], [5.689, 4.797, 7.127], [5.161, 2.598, 11.762], [2.621, 10.382, 5.818], [6.006, 6.187, 7.899], [9.541, 4.578, 6.222], [8.461, 1.982, 6.727], [7.479, 9.01, 13.074], [5.658, 6.151, 9.458], [7.142, 8.151, 10.161], [9.264, 9.726, 7.001], [2.163, 5.348, 12.849], [3.194, 8.121, 11.897], [1.624, 3.633, 6.827], [3.317, 0.92, 12.592], [9.672, 1.284, 13.238], [5.227, 0.574, 5.565], [5.184, 2.366, 14.787], [0.638, 4.596, 5.962], [0.828, 4.876, 12.057], [5.017, 7.252, 7.178], [1.859, 8.936, 11.367], [7.271, 10.434, 12.336], [9.304, 4.631, 7.855], [4.519, 5.859, 5.029], [5.155, 7.275, 5.552], [0.322, 10.137, 7.046], [8.801, 7.937, 18.393], [5.69, 0.12, 12.25], [6.736, 7.377, 5.168], [6.143, 7.85, 15.115], [4.384, 8.617, 5.13], [4.37, 9.854, 7.676], [6.338, 6.431, 11.919], [9.837, 3.516, 10.309], [9.966, 4.046, 11.828], [8.979, 3.137, 5.705], [4.517, 8.113, 10.916], [10.008, 3.449, 8.74], [0.92, 4.731, 16.689], [8.61, 4.893, 12.045], [3.635, 2.93, 22.451], [1.898, 6.732, 19.847], [8.878, 1.52, 21.966], [3.637, 1.558, 23.925], [1.888, 4.048, 22.149], [3.603, 8.79, 13.321], [0.136, 2.934, 22.446], [7.186, 5.381, 19.897], [5.385, 1.245, 19.819], [8.635, 0.04, 18.271], [5.384, 1.52, 21.965], [3.633, 6.818, 23.896], [4.007, 5.482, 15.736], [0.056, 7.869, 20.309], [3.778, 2.675, 20.317], [1.89, 9.305, 22.137], [5.436, 6.416, 19.91], [3.786, 7.922, 20.107], [7.136, 4.379, 23.97], [8.031, 6.554, 13.894], [3.632, 4.376, 23.971], [0.139, 8.188, 22.417], [5.384, 5.526, 23.535], [8.884, 4.045, 22.154], [7.048, 7.894, 20.315], [3.642, 9.614, 23.955], [8.888, 0.264, 23.543], [10.443, 9.161, 18.545], [5.384, 4.046, 22.159], [0.138, 4.379, 23.964], [7.138, 8.185, 22.421], [0.067, 3.827, 18.345], [0.135, 6.818, 23.889], [5.381, 6.773, 21.943], [1.67, 9.874, 14.875], [8.956, 6.404, 19.747], [5.393, 9.303, 22.14], [1.888, 6.778, 21.939], [0.756, 7.431, 16.207], [8.912, 5.055, 18.153], [7.133, 1.56, 23.927], [0.14, 9.616, 23.955], [0.138, 1.559, 23.916], [8.804, 1.364, 19.919], [3.64, 8.186, 22.419], [7.133, 6.819, 23.898], [7.109, 4.016, 18.122], [7.347, 2.705, 16.38], [8.789, 2.603, 18.334], [7.066, 2.629, 20.218], [8.88, 6.775, 21.94], [7.142, 9.615, 23.96], [5.441, 10.258, 18.192], [0.328, 5.408, 19.719], [0.237, 0.204, 19.773], [1.887, 5.526, 23.528], [7.071, 0.072, 20.187], [7.133, 2.932, 22.452], [0.053, 2.67, 20.259], [7.111, 9.151, 18.736], [8.885, 5.526, 23.53], [5.162, 4.77, 18.616], [3.594, 0.148, 19.947], [5.391, 0.264, 23.544], [1.892, 1.522, 21.964], [8.79, 1.316, 16.565], [8.888, 9.303, 22.138], [1.891, 0.264, 23.541], [2.049, 3.054, 18.598], [1.975, 1.386, 19.783], [3.683, 9.099, 18.344], [2.626, 5.699, 18.21], [2.543, 1.719, 15.077], [7.14, 0.202, 16.06], [3.313, 4.226, 13.034], [4.926, 3.47, 13.345], [3.552, 7.75, 16.758], [4.451, 10.485, 15.604], [10.49, 0.207, 12.331], [3.507, 4.21, 19.101], [6.394, 4.49, 13.517], [3.545, 5.388, 20.469], [10.471, 9.946, 16.669], [1.777, 5.849, 14.336], [1.772, 8.354, 18.578], [9.96, 1.111, 14.828], [0.214, 2.139, 16.997], [5.625, 7.652, 18.187], [5.42, 2.279, 17.988], [8.749, 8.562, 15.339], [3.316, 10.409, 14.14], [5.28, 6.708, 16.343], [0.078, 8.68, 15.123], [5.678, 1.326, 16.268], [2.377, 0.338, 17.763], [2.088, 6.046, 16.191], [1.42, 0.91, 16.188], [6.618, 5.507, 16.758]]}, "structure_after_r2SCAN": {"cell_angstrom": [10.5, 10.5, 29.0], "elements": "Si O Si Si Si O O Si O O Si O O O O O Si O Si O O O O Si O Si Si O O O O Si O O O Si Si Si O O O Si Si Si Si O Si O O O O O O Si O O Si O O O O O O O O O Si O O Si O O Hf Hf O O O O Hf O Hf O O O O O O O Hf O O O O Hf Hf O O O Hf Hf O O Hf Hf O O O Hf O O O O O O O Hf Hf O Hf O O O O O O O O Hf O Hf O Hf Hf O O Hf O Hf O Hf O Hf Hf O O O O Ti O O O Ti O O O O O O O O O O Ti Nb Ti Nb O Nb Nb O", "tags": "00010100000110000111010101100011010000111011011010101100001101001110101121222121112211121121222212212221221122112221221111221112121121122122111111111111111111111111111111", "positions_angstrom": [[4.517, 4.554, 6.02], [3.075, 4.313, 6.713], [4.161, 9.939, 6.037], [7.546, 8.012, 14.352], [8.043, 7.101, 6.102], [4.264, 0.679, 10.07], [4.951, 3.144, 5.363], [3.866, 0.668, 8.518], [1.1, 3.578, 8.38], [8.564, 9.489, 8.468], [5.426, 1.963, 6.38], [0.111, 8.3, 13.295], [9.999, 2.754, 12.807], [9.339, 2.092, 8.108], [1.422, 2.11, 6.272], [8.844, 5.83, 5.506], [1.598, 0.598, 6.853], [8.017, 1.056, 13.132], [4.531, 1.099, 11.598], [7.843, 10.452, 10.835], [9.036, 8.365, 6.164], [2.74, 6.546, 12.01], [6.899, 2.22, 6.946], [7.31, 5.539, 12.826], [2.257, 0.732, 8.332], [5.851, 7.233, 10.624], [8.352, 9.147, 10.022], [7.51, 6.721, 7.6], [4.508, 1.939, 7.734], [8.569, 0.456, 6.211], [9.739, 8.665, 10.746], [0.298, 9.133, 11.902], [5.689, 4.797, 7.127], [5.101, 2.607, 11.774], [2.621, 10.382, 5.818], [6.006, 6.187, 7.899], [9.541, 4.578, 6.222], [8.461, 1.982, 6.727], [7.418, 8.974, 13.059], [5.638, 6.129, 9.455], [7.115, 8.119, 10.158], [9.264, 9.726, 7.001], [2.09, 5.344, 12.853], [3.157, 8.093, 11.883], [1.624, 3.633, 6.827], [3.259, 0.9, 12.577], [9.634, 1.255, 13.22], [5.227, 0.574, 5.565], [5.108, 2.33, 14.761], [0.638, 4.596, 5.962], [0.753, 4.878, 12.068], [5.017, 7.252, 7.178], [1.828, 8.918, 11.354], [7.223, 10.403, 12.328], [9.304, 4.631, 7.855], [4.519, 5.859, 5.029], [5.155, 7.275, 5.552], [0.322, 10.137, 7.046], [8.71, 7.917, 18.386], [5.644, 0.132, 12.275], [6.736, 7.377, 5.168], [6.097, 7.833, 15.115], [4.384, 8.617, 5.13], [4.37, 9.854, 7.676], [6.29, 6.402, 11.924], [9.813, 3.511, 10.307], [9.908, 4.026, 11.828], [8.979, 3.137, 5.705], [4.485, 8.084, 10.914], [10.008, 3.449, 8.74], [0.83, 4.745, 16.693], [8.535, 4.84, 12.056], [3.534, 2.905, 22.438], [1.798, 6.726, 19.835], [8.777, 1.494, 21.953], [3.536, 1.532, 23.913], [1.787, 4.022, 22.136], [3.559, 8.752, 13.316], [0.035, 2.908, 22.434], [7.096, 5.364, 19.883], [5.288, 1.218, 19.813], [8.555, 0.012, 18.264], [5.282, 1.494, 21.952], [3.532, 6.792, 23.884], [3.918, 5.469, 15.73], [-0.043, 7.857, 20.294], [3.682, 2.656, 20.307], [1.789, 9.279, 22.124], [5.343, 6.392, 19.9], [3.696, 7.902, 20.084], [7.034, 4.353, 23.957], [7.988, 6.531, 13.898], [3.531, 4.35, 23.959], [0.038, 8.162, 22.405], [5.282, 5.5, 23.522], [8.783, 4.02, 22.142], [6.944, 7.874, 20.304], [3.54, 9.588, 23.943], [8.787, 0.238, 23.53], [10.345, 9.15, 18.528], [5.282, 4.02, 22.147], [0.036, 4.353, 23.951], [7.037, 8.159, 22.409], [-0.038, 3.809, 18.325], [0.034, 6.792, 23.876], [5.28, 6.747, 21.93], [1.625, 9.886, 14.876], [8.86, 6.387, 19.732], [5.292, 9.277, 22.127], [1.787, 6.752, 21.926], [0.692, 7.451, 16.206], [8.813, 5.037, 18.146], [7.032, 1.534, 23.914], [0.039, 9.59, 23.943], [0.036, 1.534, 23.904], [8.712, 1.344, 19.904], [3.538, 8.16, 22.406], [7.032, 6.793, 23.885], [7.014, 3.989, 18.109], [7.27, 2.671, 16.362], [8.693, 2.574, 18.316], [6.968, 2.606, 20.211], [8.778, 6.749, 21.927], [7.041, 9.589, 23.948], [5.341, 10.227, 18.197], [0.235, 5.404, 19.694], [0.15, 0.192, 19.756], [1.786, 5.5, 23.515], [6.983, 0.047, 20.174], [7.032, 2.906, 22.44], [-0.051, 2.658, 20.243], [7.016, 9.13, 18.723], [8.784, 5.5, 23.517], [5.07, 4.734, 18.632], [3.496, 0.129, 19.957], [5.289, 0.238, 23.531], [1.79, 1.496, 21.951], [8.715, 1.279, 16.543], [8.787, 9.277, 22.125], [1.79, 0.238, 23.529], [1.948, 3.058, 18.611], [1.885, 1.368, 19.768], [3.574, 9.092, 18.328], [2.555, 5.715, 18.209], [2.496, 1.727, 15.074], [7.058, 0.169, 16.069], [3.221, 4.208, 13.059], [4.855, 3.472, 13.347], [3.48, 7.742, 16.738], [4.391, 10.447, 15.597], [10.462, 0.192, 12.31], [3.403, 4.203, 19.109], [6.328, 4.485, 13.557], [3.438, 5.372, 20.476], [10.419, 9.953, 16.665], [1.696, 5.866, 14.334], [1.679, 8.354, 18.577], [9.924, 1.069, 14.811], [0.125, 2.147, 16.968], [5.551, 7.606, 18.171], [5.334, 2.241, 17.98], [8.696, 8.574, 15.321], [3.275, 10.377, 14.12], [5.2, 6.692, 16.329], [0.027, 8.692, 15.104], [5.601, 1.306, 16.257], [2.303, 0.352, 17.762], [2.013, 6.046, 16.188], [1.359, 0.929, 16.169], [6.515, 5.473, 16.753]]}, "run_times": ["melt and quench of 2 cells with the learned potential PET-MAD, 64 runs (170 atoms): 3,146 to 6,176 s each on 4 vCPUs (AMD EPYC, Intel Xeon).", "r²SCAN relaxation, 128 runs (170 atoms): 121 to 944 s each on 16 vCPUs (AMD EPYC, Intel Xeon).", "HSE06 single point, 4 runs (170 atoms): 525 to 1,645 s each on 16 vCPUs (AMD EPYC, Intel Xeon)."]}